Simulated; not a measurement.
{"formula": "HfS3", "space_group": "P2_1/m", "property": "point defect", "of": {"defect": "O on S's site", "site": ["S", "2e", 0.7377, 0.25, 0.4466]}, "method": {"name": "r²SCAN+rVV10 supercell at one k-point, searched from several starting structures in PBEsol, corrected for its size, and set against HSE06's band edges", "program": "VASP 6.6.1, with our DFT code for the band edges and the permittivity, and pydefect 0.10.1 for the correction", "known_error": "This sort of defect wasn't checked systematically, but donors' levels deeper than 0.1 eV were 0.4 eV from measured ones on average, and anion vacancies' 0.6 eV; formation energies were 0.5 eV off for Schottky and Frenkel pairs, nearly all in halides, and a like calculation of neutral oxygen vacancies was 0.8 eV off."}, "notes": ["O₂ is taken as no richer than at 1000 K and 1 bar, and all else is at 0 K.", "An electron that might trap itself beside it wasn't sought. Only the nearest neighbours are listed, so longer bonds may be left out.", "The remaining notes are on the crystal's structure and ground state.", "The gap in r²SCAN+rVV10 is typically 20 to 30% too narrow, by our tests."], "caution": "Some of these results are doubtful; see the notes after them.", "structure": {"cell": {"a": 5.104, "b": 3.596, "c": 8.987, "beta": 97.43}, "sites": [["Hf", "2e", 0.2149, 0.25, 0.3453], ["S", "2e", 0.0302, 0.25, 0.8277], ["S", "2e", 0.6233, 0.25, 0.8301], ["S", "2e", 0.7377, 0.25, 0.4466]], "relaxed_in": "r²SCAN+rVV10", "starting_structure": "a calculated one from the Materials Project"}, "values": {"host_band_gap_eV": 1.97, "stable_charges": [0], "transition_levels": [], "formation_energy_with_fermi_level_at_valence_band_top_eV": {"0": 1.34}, "formation_energy_with_fermi_level_in_mid_gap_eV": 1.34, "growth_for_these_energies": {"favours_the_defect": "most", "chemical_potentials_from_elements_at_0_K_eV": {"O": -3.01, "S": 0.0}, "in_equilibrium_with": ["elemental S", "solid HfO₂ from the Materials Project"]}}, "ground_state": {"method": "r²SCAN+rVV10", "program": "our DFT code", "energy_above_hull_meV_per_atom": 0, "magnetic_order": "none"}, "notes_on_the_results": {"notes": ["Charges from +2 to −2 were calculated, in a supercell of 48 atoms whose images lie 9.7 Å apart. There, at one k-point, VASP relaxed 17 defect structures with PBEsol, and then, with r²SCAN+rVV10, the best at each charge that the defect held. A relaxation stops, often at its first step in the second functional, once it is predicted to gain under 4 meV more in the first or 8 meV in the second, and that gain is counted. One that runs out of steps may have up to 50 meV left. The size correction (after Kumagai and Oba) uses a static permittivity of 5.8 to 14.6 by axis. Of three sites it is on the one that is lowest at a charge of 0, by 0.24 and 0.26 eV in PBEsol. Its other charges were started only there, and on another site its levels may differ.", "Aligned by the mean electrostatic potential, HSE06's valence-band top lies 0.34 eV below r²SCAN+rVV10's, and its conduction-band bottom 0.20 eV above r²SCAN+rVV10's, whose gap is 1.43 eV with the supercell's settings. These values leave out spin–orbit coupling, which hardly changes the ground state's gap. Unless it is said below, a deep level stays put while those edges move, so its depth changes by that edge's shift.", "The defect is neutral at every Fermi level, with no level in the gap.", "At a charge of 0, it has 3 Hf at 2.11 to 2.30 Å, where S had 4 Hf at 2.58 to 2.71 Å, and lies 0.6 Å off the site.", "With the Fermi level at the valence-band top, the formation energy is 2.85 eV at a charge of +2. By these runs that charge is never stable, and in a larger cell the defect may not keep it."]}, "run_times": {"this_property": ["Our DFT code, r²SCAN single point, 2 runs (8 atoms): 3 s (60 k-points) and 7 s (252 k-points) on 4 vCPUs (AMD EPYC).", "Our DFT code, r²SCAN single point with band energies, 4 runs (8 atoms): from 4 s (60 k-points, bands at 11 k-points) to 10 s (120 k-points, bands at 4 k-points) on 4 vCPUs, summing to 27 s.", "Our DFT code, HSE06 single point with band energies (8 atoms, 96 k-points, bands at 4 k-points): 96 s on 16 vCPUs (Intel Xeon).", "Our DFT code, r²SCAN DFPT Γ-point phonons, permittivity and Born charges with their ground state (8 atoms, 96 k-points, 640-point k-mesh for the field's response in a reduced basis): 3.9 min on 16 vCPUs (AMD EPYC).", "pydefect, finite-size charge corrections, 14 runs: 2 to 3 s each on 4 vCPUs (Intel Xeon), summing to 29 s.", "Its runs, timed or not, include those on the perfect crystal, and any on an element, but not those behind its hull of competing phases."]}}